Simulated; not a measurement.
{"formula": "C8H4CuN4NiS4", "space_group": "P4_2/mmc", "property": "band gap", "method": {"name": "HSE06, without phonons or spin–orbit coupling", "program": "dft", "known_error": "In our tests on 44 magnetic insulators of 3d metals, HSE06 missed the measured gap, mostly an edge of absorption, by 0.7 eV on average, and was usually too wide."}, "notes": ["The remaining notes are on the crystal's structure and ground state.", "Without a U, r²SCAN+rVV10 can turn an insulating salt or complex with moments into a metal.", "r²SCAN+rVV10 can give a metal moments that are too large, or that the real one lacks, and can choose the wrong order."], "caution": "The crystal's structure or ground state is in some doubt; see the notes after the results.", "values": {"band_gap_eV": 1.49, "gap_type": "direct", "valence_top_at": "M", "conduction_bottom_at": "M", "least_direct_gap_eV": 1.49, "sizes_of_the_largest_moments_within_atomic_spheres_μB": {"Cu": 0.69}}, "structure": {"cell": {"a": 6.797, "c": 16.152}, "sites": [["Cu", "2e", 0, 0, 0.25], ["Ni", "2c", 0, 0.5, 0], ["C", "8o", 0, 0.399, 0.3285], ["C", "8o", 0, 0.395, 0.1853], ["N", "8o", 0, 0.2961, 0.2569], ["H", "8o", 0, 0.3154, 0.3853], ["S", "8o", 0, 0.273, 0.0927]], "relaxed_in": "r²SCAN+rVV10", "starting_structure": "a measured one from the Crystallography Open Database"}, "ground_state": {"method": "r²SCAN+rVV10", "program": "dft", "energy_above_hull_meV_per_atom": 255, "band_gap_eV": 0.0, "magnetic_order": "ferromagnetic", "kind_of_order_is_decided_in_this_method": false}, "notes_on_the_results": {"notes": ["Both edges belong to the minority spin.", "The structure was relaxed as a metal's, since r²SCAN+rVV10 leaves it no gap.", "The remaining notes are on the crystal's structure and ground state.", "The magnetic order is undecided, since the lowest states are too close to rank with confidence.", "The ground state's Fermi level lies about 0.3 eV below a gap of about 0.7 eV, with 2 holes between them for every 44 atoms."]}, "run_times": {"this_property": ["HSE06 single point with band energies, 2 runs (44 atoms, 18 k-points, spin-polarised): 72 s (bands at 5 k-points) and 93 s (bands at 3 k-points) on 32 vCPUs (AMD EPYC)."]}}